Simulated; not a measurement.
{"formula": "NiPdTe3", "space_group": "Pm", "property": "orbital make-up of the electronic states", "method": {"name": "r²SCAN, with Löwdin's projections of the states", "program": "our DFT code", "known_error": "In our tests on 61 crystals, our DFT code and VASP agreed within 0.05 eV on a centre and 1 point on a share nine times in ten, but another choice of orbitals often changes a share by 10 to 60% of itself, and typically moves a centre by 0.1 eV, or by 0.3 for an early metal's d and 0.7 for a metal's p."}, "notes": ["Our DFT code projects the states on free atoms' orbitals, made orthogonal by Löwdin's method, and our own script averages over energy, so counts and shares are approximate.", "A shell's centre is the mean energy of the middle 80% of its filled states, over all its element's atoms, and its marks are the means around their 10% and 90% points. Its count includes its share of the bonds, so a formally empty shell has one too.", "Energies are from the Fermi level, and states are counted down to −12 eV, or −17 for Te 5s and Te 5p. A shell may have gaps between its marks, so its centre is a mean and needn't be a level. Weight in a distant band can pull a mark far out, and the centre too.", "Densities of states are of both spins, and are converged to about 5%, except beside narrow peaks and in dips. Those at the Fermi level are averaged over about 0.1 eV, so beside a steep edge they take in its tail.", "The rest of the states lies in shells that aren't named, such as most elements' outer s, or in no orbital, as between the atoms. Most metals' empty p shells aren't projected on, so their neighbours' counts and shares take in part of that weight.", "These states are calculated without spin–orbit coupling, which would split Te 5p."], "structure": {"cell": {"a": 5.519, "b": 3.77, "c": 6.197, "beta": 113.47}, "sites": [["Ni", "1a", 0, 0, 0], ["Pd", "1b", 0.4479, 0.5, 0.3118], ["Te", "1a", 0.5756, 0, 0.643], ["Te", "1b", 0.2012, 0.5, 0.8521], ["Te", "1b", 0.914, 0.5, 0.2359]], "relaxed_in": "r²SCAN", "starting_structure": "a calculated one from the Alexandria database"}, "values": {"filled_shells": {"Ni 3d": {"electrons_per_atom": 8.8, "centre_eV": -2.35, "lower_mark_eV": -3.8, "upper_mark_eV": -1.1}, "Pd 4d": {"electrons_per_atom": 9.2, "centre_eV": -3.36, "lower_mark_eV": -5.1, "upper_mark_eV": -1.7}, "Te 5s": {"electrons_per_atom": 1.9, "centre_eV": -11.73, "lower_mark_eV": -13.0, "upper_mark_eV": -7.0}, "Te 5p": {"electrons_per_atom": 4.2, "centre_eV": -3.49, "lower_mark_eV": -5.8, "upper_mark_eV": -0.8}}, "states_at_the_fermi_level_per_eV_per_atom": 0.48, "mean_states_per_eV_per_atom_in_ranges_from_the_fermi_level": {"−1.5 to 0 eV": 0.65, "−0.3 to 0 eV": 0.44, "0 to 0.3 eV": 0.56, "0 to 1.5 eV": 0.61}, "shares_at_the_fermi_level_percent": {"Te 5p": 57, "Ni 3d": 21, "Pd 4d": 14, "Te 5s": 4, "the rest": 5}, "states_at_the_fermi_level_per_eV_per_atom_of_its_element": {"Ni 3d": 0.5, "Pd 4d": 0.33, "Te 5s": 0.032, "Te 5p": 0.45}}, "ground_state": {"method": "r²SCAN", "program": "our DFT code", "energy_above_hull_meV_per_atom": 91, "magnetic_order": "none"}, "notes_on_the_results": {"notes": ["Within 1.5 eV of the Fermi level the density of states, per eV and atom and averaged over about 0.1 eV, is highest (0.99) at −1.30 eV. Within 1.5 eV of the Fermi level it is lowest (0.42) at the upper end of that range."]}, "run_times": {"this_property": ["Our DFT code, r²SCAN single point with density of states (5 atoms, 420 k-points, 2,652-point k-mesh for the density of states): 30 s on 16 vCPUs (AMD EPYC)."]}}